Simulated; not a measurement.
{"formula": "Ti2SbP", "space_group": "P6_3/mmc", "property": "phonon-limited electrical resistivity", "method": {"name": "Harmonic phonons and their coupling to the electrons by linear response in r²SCAN, without spin–orbit coupling, and then the Boltzmann equation, whose result our own script scales to the converged plasma energy", "program": "dft", "known_error": "In our tests it gave 0.35 to 1.6 times the measured resistivities of 37 compounds, and typically 0.85 times."}, "notes": ["The mesh of phonons stands for a supercell 13 Å wide. The electrons' smearing of 0.4 eV, with which the phonons were calculated, can hide a weak charge-density wave. For the sums over the Fermi surface, the phonons and their coupling were interpolated onto a much denser mesh.", "The resistivity that is given without an axis is the inverse of the conductivity's mean over directions, the mean free path is a mean too, and the plasma energy a root mean square.", "In our tests on 20 superconductors, λ in r²SCAN was typically 1.5 times the value inferred from experiment."], "caution": "Some of these results are doubtful; see the notes after them.", "values": {"resistivity_300K_microohm_cm": 31, "resistivity_by_axis_300K_microohm_cm": {"a": 34, "c": 27}, "resistivity_rise_300K_percent_per_K": 0.4, "resistivity_77K_microohm_cm": 2.9, "resistivity_of_8nm_wire_along_best_of_three_axes_300K_microohm_cm": 64, "current_weighted_mean_free_path_300K_nm": 12, "drude_lifetime_300K_fs": 31, "electronic_thermal_conductivity_by_wiedemann_franz_300K_W_per_m_K": 23, "plasma_energy_eV": 2.3, "plasma_energy_by_axis_eV": {"a": 2.3, "c": 2.2}, "root_mean_square_fermi_speed_1e6_m_per_s": 0.33, "states_of_both_spins_at_fermi_level_per_eV_per_atom": 0.32, "electron_phonon_coupling_lambda": 0.14, "transport_electron_phonon_coupling": 0.15, "phonon_energy_below_which_half_of_the_transport_coupling_lies_meV": 28, "phonon_energy_below_which_half_of_the_resistivity_at_77K_lies_meV": 24}, "structure": {"cell": {"a": 3.64, "c": 12.566}, "sites": [["Ti", "4f", "1/3", "2/3", 0.6006], ["Sb", "2c", "1/3", "2/3", 0.25], ["P", "2a", 0, 0, 0]], "relaxed_in": "r²SCAN", "starting_structure": "a calculated one from the Materials Project"}, "ground_state": {"method": "r²SCAN", "program": "dft", "energy_above_hull_meV_per_atom": 0, "magnetic_order": "none"}, "notes_on_the_results": {"notes": ["The density of states is averaged over much less than 0.1 eV, and a mean over that range differs from it.", "In μΩ cm, the resistivity is 1207 times the transport coupling, λ_tr, over the square of the plasma energy in eV, times 0.90 for how fully 300 K excites the phonons, and times 0.96 for the rest: the current favours the states that scatter least, and the bands change within kT of the Fermi level. The rise with temperature and the value at 77 K are by Ziman's formula, which at 77 K lay 10 to 80% above the full Boltzmann equation in our tests.", "The wire is a square one along c, the best of three directions at right angles, whose walls scatter every electron diffusely. Wires in other directions may differ: in our two tests on cubic metals, they gave up to 7% more in NiAl, and about twice as much in ReO₃.", "The mean free path isn't scaled to the converged plasma energy, and its convergence with the mesh for the Fermi surface wasn't checked. With an eighth of the points on the mesh for the Fermi surface, the resistivity comes out 3% higher, and changes by up to 6% along single directions, and the wire's differs by 5%. That is usually mostly the coarser mesh's own error, and no error bar. The full mesh's density of states is within 3% of the converged one. The phonons' own mesh wasn't refined. At q = (0, 0, 0.5) and q = (0.5, 0, 0.5) in the reciprocal axes of the cell that is given, where a distortion would double the primitive cell, the phonons are merely interpolated, so an instability there could be missed."]}, "run_times": {"this_property": ["r²SCAN single point, 2 runs (8 atoms): 7 s (98 k-points) and 15 s (784 k-points) on 4 vCPUs (AMD EPYC).", "r²SCAN relaxation (8 atoms, 300 k-points, 2 steps): 10 s on 4 vCPUs (AMD EPYC).", "r²SCAN DFPT electron–phonon coupling with its ground state, Boltzmann resistivity and Eliashberg equations (8 atoms, 432 k-points, 16-point q-mesh, 8,192-point fine k- and q-mesh): 40 min on 60 vCPUs (Intel Xeon).", "Together these used 40 vCPU-hours."]}}